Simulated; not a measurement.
{"formula": "Li2ZrF6", "space_group": "P-31m", "property": "the electronic and static permittivities, Born charges and optical vibrations at Γ", "method": {"name": "the dielectric response, starting from the crystal as relaxed in PBE", "program": "our DFT code", "run_in": "PBE", "as_run": ["Our DFT code calculated the response to a field and the vibrations at Γ by perturbation theory in PBE, for the relaxed crystal."], "by_quantity": ["birefringence: PBE, of the electrons alone, at long wavelengths; in size", "refractive index: PBE, of the electrons alone, at long wavelengths"], "in_general": "Perturbation theory gives the electronic permittivity and, except in most magnets, the Born charges. Where it can't take the ground state's functional, another stands in. Harmonic vibrations give the ions' part. Against measurements, r²SCAN's electronic permittivity was typically 5% off (HSE06's 2%), at worst 31% high or 66% low, and the top frequency 3%. Across 120 crystals, r²SCAN's static permittivity was typically 4% off below 20, and 21% above. Our DFT code gives the electrons' response and force constants. A repeat uses VASP. Our own scripts take slopes where runs give only forces or Berry phases, impose symmetry and sum rules, find the modes, and apply Gonze and Lee's formulas."}, "notes": ["Our DFT code calculated the response to a field and the vibrations at Γ by perturbation theory in PBE, for the relaxed crystal."], "structure": {"cell": {"a": 5.059, "c": 4.7}, "sites": [["Li", "2c", "1/3", "2/3", 0], ["Zr", "1b", 0, 0, 0.5], ["F", "6k", 0.3255, 0, 0.2449]], "relaxed_in": "PBE", "starting_structure": "a measured one from the Crystallography Open Database"}, "values": {"electronic_permittivity": 2.32, "static_permittivity": 10.9, "refractive_index": 1.522, "birefringence": 0.012, "lowest_optical_vibration_at_Γ_in_cm⁻¹": 161, "highest_vibration_at_Γ_without_the_longitudinal_shift_in_cm⁻¹": 554, "highest_vibration_at_Γ_with_the_longitudinal_shift_in_cm⁻¹": 599}, "notes_on_the_results": {"notes": ["Electronic permittivity ε∞, with the ions held: 2.30 in the plane of a and b and 2.34 along c, with a mean of 2.32. Well below the gap and above the vibrations, the mean gives a refractive index of 1.522, and the birefringence is 0.012, with the higher index for a field along c.", "Born charges in e, as means over directions: Li +1.21, Zr +4.51, F −1.16 (principal values −1.97, −0.77 and −0.73).", "Static permittivity, with the ions free and the cell held: 9.99 in the plane of a and b and 12.7 along c, with a mean of 10.9. Of the 8.57 that the ions add to the mean, 2.21 comes from the vibration at 261 cm⁻¹ (kinetic energy 86% Li and 11% F), 1.83 from that at 167 cm⁻¹ (67% F and 29% Zr) and 1.55 from that at 176 cm⁻¹ (76% F and 23% Zr). The polar vibrations' mean frequency, weighted by what each adds and taken over inverse squares, is 215 cm⁻¹.", "Optical vibrations at Γ, without the longitudinal shift, in cm⁻¹: 161 (×2), 167*, 176* (×2), 191, 217, 224* (×2), 233 (×2), 249, 261* (×2), 280*, 290, 334 (×2), 426* (×2), 458 (×2), 471*, 554. Those marked * are infrared-active. The lowest one's kinetic energy is 100% F, and the highest one's 100% F. With the field that a long polar wave brings, the highest frequency in any direction is 599 cm⁻¹, and that vibration's kinetic energy is 60% F, 26% Zr and 14% Li."]}, "run_times": {"this_calculation": ["Our DFT code, PBE DFPT Γ-point phonons, permittivity and Born charges with their ground state (9 atoms, 96 k-points): 57 s on 4 vCPUs (AMD EPYC)."]}}